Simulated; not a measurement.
{"material": "amorphous SiO₂/largely crystalline HfO₂ with an oxide layer of 50% La and 50% Tm", "family": "dipole layers between amorphous silica and largely crystalline hafnia", "design": {"dopant": "La", "codopant": "Tm", "share": 50}, "added_cations_1e14_per_cm2": {"La": 3.63, "Tm": 3.63}, "method": "Learned potentials made this structure. NEP89 quenched the two films, and PET-MAD relaxed them, and then, with every mass set to 25 u, melted the middle of the stack at 5000 K, held it at 3200 K for 4.5 ps, cooled it to 1400 K in 9 ps and then to 100 K, and relaxed it. r²SCAN in our DFT code at 500 eV (PAW, Γ point, dipole correction) then relaxed it for up to 12 steps, towards 0.12 eV/Å. Atoms tagged 0 stayed where the potentials put them, and those tagged 2 moved as one body. The undoped stacks' and crystalline oxides' values were calculated beforehand in our DFT code, with the same PAW files. A threshold shift is the vacuum step of a blank, which is the same stack with a layer of HfO₂, less this stack's. The learned potential is poor for open 4f shells, so it melted Lu in place of Tm, and only the DFT relaxation tells the two apart. There Tm is trivalent, with its 4f electrons held in the core, so their levels are left out of the gap.", "check_against_measurements": "This method missed its check: for six elements, differences between mean shifts were 0.32 V off, where 0.25 was allowed and predicting no change gives 0.44. That supports a large change's direction, and not its size. The other quantities are unchecked. No measured shift was compared for Tm.", "limits": "There is no silicon channel, gate metal or fixed charge, and the layer was put at the interface by hand. The potentials have no explicit long-range electrostatics. PET-MAD's energies favour large dipoles more than r²SCAN's do, so it probably exaggerates differences between layers. The slab's free faces can set its gap. The melt's height is fixed by an assumed volume for each oxide, which the added thickness mostly repeats.", "note": "This is one small glass. Its step scatters from glass to glass by 0.6 to 1.2 V, depending on the layer, so only the mean of many is a prediction. A state's shares are as our DFT code divides it among the atoms, and another division would give other shares.", "caution": "Some of these results are doubtful; see the notes after them.", "zero_of_the_shifts": "The blank only adds HfO₂ to HfO₂, which should shift nothing, yet its vacuum step lies 0.26 ± 0.05 V from that of the stack with no layer, for an unknown cause. So the zero of these shifts is unsure by about that much, and those from the blank were mostly more negative than the measured ones.", "threshold_shift_of_all_cells_V": {"mean": -0.441, "standard_error": 0.075, "cells": 128, "mean_from_the_stack_with_no_layer": -0.177}, "r2SCAN": {"vacuum_step_hafnia_less_silica_eV": -1.052, "slab_gap_eV": 4.311, "highest_filled_state_shares": {"Si": 0.0, "O": 0.96, "Hf": 0.04, "La": 0.0, "Tm": 0.0}, "lowest_empty_state_shares": {"Si": 0.01, "O": 0.5, "Hf": 0.26, "La": 0.19, "Tm": 0.03}, "threshold_shift_V": -0.344, "largest_force_left_eV_per_angstrom": 0.103, "dopants": {"La": {"effective_coordination_number": 5.03, "oxygen_bond_angstrom": 2.399, "share_of_its_oxygens_on_Si": 0.55, "share_of_its_oxygens_on_Hf": 0.55}, "Tm": {"effective_coordination_number": 5.51, "oxygen_bond_angstrom": 2.208, "share_of_its_oxygens_on_Si": 0.3, "share_of_its_oxygens_on_Hf": 0.7}}, "Si_O_Si_bridges": 41, "oxygens_on_one_Si": 14, "O_O_bonds": 0}, "structure_from_the_learned_potentials": {"cell_angstrom": [10.5, 10.5, 29.0], "elements": "Si O O Si O O O O O O O O O O Si O O O O Si O Si O Si O O O Si O O Si O Si Si O O O O O Si O O Si Si Si Si Si O O O O O O Si Si O O O Si Si Si Si O O O O O O Si Si O O O O Hf O O Hf Hf O O Hf O O O O O Hf Hf O O Hf Hf O O Hf O O O O O Hf O O O Hf Hf Hf O O Hf O O O Hf O O O O O O O O Hf O Hf Hf Hf Hf O O O O O O O O Hf Hf Hf Hf O O O La O La O O Tm O O O O O La La Tm O Tm Tm O O O", "tags": "10011111001101001000000010101101100110010001010000011001001111001111100122122122222111111222112121112121222112121222112211221121211122121222111111111111111111111111", "positions_angstrom": [[5.814, 5.48, 9.746], [6.033, 1.217, 6.211], [3.886, 8.082, 8.527], [4.378, 4.228, 12.08], [0.153, 4.496, 12.694], [2.878, 8.879, 11.803], [9.727, 0.566, 9.888], [6.922, 4.385, 10.037], [4.447, 2.524, 7.937], [1.002, 2.716, 5.174], [2.837, 3.48, 12.061], [7.118, 1.702, 10.51], [8.086, 0.843, 7.896], [1.582, 7.768, 9.705], [3.244, 1.565, 8.467], [6.092, 9.52, 7.743], [4.074, 5.442, 13.144], [9.304, 9.105, 7.945], [6.905, 5.936, 5.939], [1.547, 9.244, 5.778], [5.449, 5.414, 8.19], [9.769, 4.477, 8.406], [0.288, 3.91, 7.306], [2.596, 6.413, 5.901], [6.722, 8.451, 12.319], [10.462, 9.365, 5.498], [7.893, 9.24, 10.077], [6.982, 0.121, 6.913], [9.137, 3.441, 16.594], [4.538, 5.022, 10.662], [2.14, 1.703, 5.789], [8.782, 6.083, 11.786], [6.084, 5.11, 16.382], [4.805, 9.402, 8.714], [7.857, 9.764, 5.845], [8.832, 3.194, 8.83], [6.29, 3.649, 15.834], [8.753, 5.523, 7.716], [1.642, 5.239, 5.303], [2.881, 9.91, 13.086], [5.622, 3.816, 6.038], [9.032, 7.354, 5.882], [8.516, 5.862, 6.152], [6.558, 8.484, 10.711], [4.952, 2.414, 6.387], [10.264, 0.383, 11.4], [9.152, 8.893, 6.31], [4.192, 6.049, 5.881], [2.104, 0.169, 5.237], [2.278, 7.878, 5.196], [9.487, 4.816, 5.291], [2.846, 1.871, 9.995], [8.805, 3.4, 11.436], [5.515, 5.344, 6.554], [2.284, 7.912, 8.278], [5.32, 9.445, 10.248], [2.138, 6.531, 7.456], [2.01, 1.713, 7.425], [8.694, 10.217, 8.979], [1.517, 8.205, 11.239], [9.67, 4.798, 11.413], [7.854, 3.061, 10.124], [3.814, 0.082, 8.305], [1.738, 9.137, 7.381], [10.34, 4.973, 9.884], [9.204, 0.174, 12.602], [6.295, 6.995, 10.118], [3.251, 0.893, 12.487], [2.438, 1.962, 11.552], [0.465, 4.179, 5.716], [3.65, 2.209, 5.439], [3.982, 9.378, 14.127], [7.345, 10.211, 23.76], [2.097, 3.2, 23.777], [2.234, 8.321, 19.57], [2.097, 10.204, 23.765], [4.54, 6.696, 23.826], [1.335, 6.096, 16.448], [5.969, 3.2, 22.286], [9.784, 3.203, 23.823], [7.344, 3.207, 23.753], [0.724, 10.205, 22.293], [9.786, 6.707, 23.817], [6.337, 5.332, 17.981], [8.42, 2.046, 14.352], [8.413, 2.906, 19.366], [3.302, 0.288, 16.562], [10.015, 3.581, 18.45], [7.342, 4.866, 19.688], [2.097, 6.707, 23.776], [4.54, 3.194, 23.821], [0.726, 3.206, 22.302], [4.928, 7.111, 18.116], [4.066, 8.721, 18.992], [10.11, 4.954, 22.008], [2.03, 5.052, 19.778], [2.133, 8.452, 21.814], [6.181, 10.117, 20.146], [8.602, 0.048, 19.555], [1.934, 7.724, 17.557], [7.381, 8.454, 21.808], [8.456, 7.586, 16.547], [10.108, 8.456, 22.002], [9.163, 8.414, 18.258], [2.136, 4.957, 21.82], [8.639, 8.455, 23.39], [3.389, 1.447, 23.399], [7.04, 1.468, 19.706], [0.645, 9.781, 16.488], [7.383, 4.962, 21.804], [2.446, 9.072, 15.869], [4.54, 10.197, 23.824], [4.413, 8.277, 16.4], [9.786, 10.205, 23.816], [8.636, 1.455, 23.387], [7.38, 1.455, 21.802], [6.264, 0.656, 15.258], [6.474, 6.83, 20.035], [10.108, 1.458, 22.003], [4.853, 1.448, 22.002], [8.824, 0.556, 16.74], [3.64, 6.064, 19.249], [4.858, 4.951, 22.011], [3.389, 8.446, 23.399], [6.073, 3.248, 20.195], [7.557, 8.71, 19.637], [8.636, 4.954, 23.39], [10.17, 10.418, 18.209], [5.971, 10.2, 22.291], [9.966, 6.384, 16.066], [0.534, 1.773, 17.97], [1.449, 4.5, 15.159], [2.133, 1.459, 21.814], [4.857, 8.448, 22.008], [5.46, 3.178, 12.533], [7.346, 6.706, 23.77], [6.289, 1.401, 17.855], [0.727, 6.705, 22.299], [5.975, 6.701, 22.296], [3.392, 4.948, 23.404], [7.472, 2.001, 16.197], [6.656, 8.384, 17.772], [1.015, 9.839, 19.698], [0.788, 3.489, 20.15], [2.173, 2.326, 16.48], [1.428, 4.58, 17.846], [5.009, 7.282, 14.328], [0.693, 1.916, 14.928], [1.047, 6.694, 20.143], [9.952, 3.547, 14.596], [0.371, 9.354, 11.342], [1.528, 9.814, 13.997], [0.876, 1.535, 11.7], [9.073, 5.342, 18.923], [2.28, 7.096, 14.918], [6.755, 1.322, 12.783], [9.092, 8.034, 12.712], [5.325, 10.218, 16.911], [6.995, 6.317, 15.654], [1.931, 5.502, 13.335], [9.917, 0.204, 14.877], [0.991, 7.055, 12.203], [4.573, 5.738, 16.313], [8.705, 8.702, 14.973]]}, "structure_after_r2SCAN": {"cell_angstrom": [10.5, 10.5, 29.0], "elements": "Si O O Si O O O O O O O O O O Si O O O O Si O Si O Si O O O Si O O Si O Si Si O O O O O Si O O Si Si Si Si Si O O O O O O Si Si O O O Si Si Si Si O O O O O O Si Si O O O O Hf O O Hf Hf O O Hf O O O O O Hf Hf O O Hf Hf O O Hf O O O O O Hf O O O Hf Hf Hf O O Hf O O O Hf O O O O O O O O Hf O Hf Hf Hf Hf O O O O O O O O Hf Hf Hf Hf O O O La O La O O Tm O O O O O La La Tm O Tm Tm O O O", "tags": "10011111001101001000000010101101100110010001010000011001001111001111100122122122222111111222112121112121222112121222112211221121211122121222111111111111111111111111", "positions_angstrom": [[5.918, 5.552, 9.71], [6.033, 1.217, 6.211], [3.886, 8.082, 8.527], [4.544, 4.351, 12.071], [0.367, 4.727, 12.544], [3.028, 9.04, 11.676], [9.812, 0.676, 9.792], [7.056, 4.494, 10.007], [4.447, 2.524, 7.937], [1.002, 2.716, 5.174], [2.976, 3.657, 12.03], [7.216, 1.791, 10.552], [8.086, 0.843, 7.896], [1.597, 7.813, 9.712], [3.244, 1.565, 8.467], [6.092, 9.52, 7.743], [4.292, 5.609, 13.087], [9.304, 9.105, 7.945], [6.905, 5.936, 5.939], [1.547, 9.244, 5.778], [5.449, 5.414, 8.19], [9.769, 4.477, 8.406], [0.288, 3.91, 7.306], [2.596, 6.413, 5.901], [6.807, 8.505, 12.275], [10.462, 9.365, 5.498], [7.987, 9.328, 10.102], [6.982, 0.121, 6.913], [9.529, 3.76, 16.502], [4.661, 5.102, 10.631], [2.14, 1.703, 5.789], [8.886, 6.231, 11.756], [6.553, 5.481, 16.223], [4.805, 9.402, 8.714], [7.857, 9.764, 5.845], [8.888, 3.185, 8.847], [6.78, 4.019, 15.686], [8.753, 5.523, 7.716], [1.642, 5.239, 5.303], [3.088, 10.1, 12.936], [5.622, 3.816, 6.038], [9.032, 7.354, 5.882], [8.516, 5.862, 6.152], [6.641, 8.546, 10.666], [4.952, 2.414, 6.387], [10.369, 0.588, 11.304], [9.152, 8.893, 6.31], [4.192, 6.049, 5.881], [2.104, 0.169, 5.237], [2.278, 7.878, 5.196], [9.487, 4.816, 5.291], [2.862, 2.002, 9.948], [8.906, 3.546, 11.446], [5.515, 5.344, 6.554], [2.284, 7.912, 8.278], [5.374, 9.468, 10.226], [2.138, 6.531, 7.456], [2.01, 1.713, 7.425], [8.757, 10.271, 8.962], [1.62, 8.409, 11.195], [9.766, 4.95, 11.362], [7.936, 3.144, 10.161], [3.814, 0.082, 8.305], [1.738, 9.137, 7.381], [10.38, 5.059, 9.819], [9.336, 0.353, 12.518], [6.41, 7.075, 10.024], [3.379, 1.088, 12.356], [2.516, 2.165, 11.505], [0.465, 4.179, 5.716], [3.65, 2.209, 5.439], [4.255, 9.648, 13.934], [7.874, 10.644, 23.596], [2.626, 3.633, 23.613], [2.733, 8.723, 19.41], [2.626, 10.638, 23.601], [5.07, 7.13, 23.662], [1.696, 6.464, 16.302], [6.499, 3.633, 22.121], [10.314, 3.637, 23.659], [7.874, 3.64, 23.589], [1.254, 10.638, 22.129], [10.315, 7.14, 23.653], [6.881, 5.759, 17.8], [8.774, 2.281, 14.27], [8.92, 3.313, 19.273], [3.681, 0.63, 16.397], [10.49, 3.962, 18.314], [7.853, 5.286, 19.533], [2.626, 7.14, 23.611], [5.07, 3.628, 23.657], [1.256, 3.64, 22.138], [5.381, 7.476, 17.923], [4.541, 9.17, 18.753], [10.639, 5.388, 21.844], [2.523, 5.462, 19.618], [2.662, 8.886, 21.649], [6.65, 10.539, 19.98], [9.078, 0.449, 19.429], [2.377, 8.074, 17.407], [7.911, 8.888, 21.644], [8.826, 7.96, 16.43], [10.637, 8.889, 21.838], [9.589, 8.8, 18.121], [2.665, 5.39, 21.656], [9.169, 8.888, 23.226], [3.918, 1.881, 23.234], [7.538, 1.889, 19.575], [1.047, 10.123, 16.37], [7.912, 5.396, 21.64], [2.835, 9.404, 15.732], [5.069, 10.63, 23.66], [4.826, 8.634, 16.227], [10.315, 10.638, 23.652], [9.165, 1.888, 23.223], [7.909, 1.889, 21.638], [6.618, 0.961, 15.246], [6.972, 7.233, 19.896], [10.638, 1.891, 21.839], [5.382, 1.881, 21.838], [9.254, 0.909, 16.638], [4.126, 6.513, 19.132], [5.388, 5.384, 21.846], [3.918, 8.88, 23.235], [6.573, 3.681, 20.037], [8.024, 9.119, 19.486], [9.166, 5.388, 23.226], [10.624, 10.795, 18.073], [6.5, 10.634, 22.127], [10.332, 6.77, 15.937], [0.974, 2.15, 17.847], [1.72, 4.835, 15.028], [2.662, 1.893, 21.65], [5.386, 8.882, 21.844], [5.61, 3.305, 12.549], [7.876, 7.139, 23.605], [6.71, 1.816, 17.767], [1.256, 7.139, 22.134], [6.505, 7.134, 22.132], [3.921, 5.381, 23.24], [7.877, 2.318, 16.125], [7.082, 8.766, 17.635], [1.511, 10.228, 19.533], [1.289, 3.904, 19.998], [2.545, 2.666, 16.265], [1.897, 4.977, 17.698], [5.272, 7.522, 14.181], [1.044, 2.229, 14.739], [1.544, 7.105, 19.987], [10.246, 3.835, 14.478], [0.536, 9.595, 11.255], [1.773, 10.034, 13.886], [0.941, 1.767, 11.639], [9.584, 5.746, 18.77], [2.668, 7.39, 14.769], [6.986, 1.504, 12.864], [9.224, 8.225, 12.633], [5.67, 10.562, 16.964], [7.393, 6.702, 15.448], [2.154, 5.768, 13.19], [10.277, 0.49, 14.736], [1.069, 7.335, 12.229], [5.019, 6.058, 16.227], [9.057, 9.049, 14.85]]}, "notes_on_the_results": {"known_limit": "Where our DFT code holds a lanthanide's 4f shell in the core, it uses pslibrary's PAW files with an added f projector. That projector was set by agreement with VASP, so a repeat in VASP isn't wholly independent. "}, "run_times": ["melt and quench of 2 cells with the learned potential PET-MAD, 64 runs (164 atoms): 2,121 to 5,505 s each on 4 vCPUs (AMD EPYC, Intel Xeon).", "r²SCAN relaxation in our DFT code, 128 runs (164 atoms): 119 to 1,366 s each on 16 vCPUs (AMD EPYC, Intel Xeon).", "HSE06 single point in our DFT code, 4 runs (164 atoms): 464 to 1,400 s each on 16 vCPUs (AMD EPYC, Intel Xeon)."]}